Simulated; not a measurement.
{"formula": "CaYPd4", "space_group": "F-43m", "property": "orbital make-up of the electronic states", "method": {"name": "r²SCAN, with Löwdin's projections of the states", "program": "our DFT code", "known_error": "In our tests on 61 crystals, our DFT code and VASP agreed within 0.05 eV on a centre and 1 point on a share nine times in ten, but another choice of orbitals often changes a share by 10 to 60% of itself, and typically moves a centre by 0.1 eV, or by 0.3 for an early metal's d and 0.7 for a metal's p."}, "notes": ["Our DFT code projects the states on free atoms' orbitals, made orthogonal by Löwdin's method, and our own script averages over energy, so counts and shares are approximate.", "A shell's centre is the mean energy of the middle 80% of its filled states, over all its element's atoms, and its marks are the means around their 10% and 90% points. Its count includes its share of the bonds, so a formally empty shell has one too.", "Energies are from the Fermi level, and states are counted down to −12 eV, or −17 for Y 4d. A shell may have gaps between its marks, so its centre is a mean and needn't be a level. Weight in a distant band can pull a mark far out, and the centre too.", "Densities of states are of both spins, and are converged to about 5%, except beside narrow peaks and in dips. Those at the Fermi level are averaged over about 0.1 eV, so beside a steep edge they take in its tail.", "The rest of the states lies in shells that aren't named, such as most elements' outer s, or in no orbital, as between the atoms. Most metals' empty p shells aren't projected on, so their neighbours' counts and shares take in part of that weight.", "The empty d shell of Ca is projected on for the shares, and not for the counts.", "The d shells of Ca and Y are wide enough to take in part of the neighbours' states, so their weight in the filled states and at the Fermi level can be too high."], "values": {"filled_shells": {"Y 4d": {"electrons_per_atom": 2.0, "centre_eV": -2.5, "lower_mark_eV": -4.4, "upper_mark_eV": -0.2}, "Pd 4d": {"electrons_per_atom": 9.4, "centre_eV": -2.93, "lower_mark_eV": -4.4, "upper_mark_eV": -1.3}}, "states_at_the_fermi_level_per_eV_per_atom": 0.6, "mean_states_per_eV_per_atom_in_ranges_from_the_fermi_level": {"−1.5 to 0 eV": 0.72, "−0.3 to 0 eV": 0.84, "0 to 0.3 eV": 0.32, "0 to 1.5 eV": 0.46}, "shares_at_the_fermi_level_percent": {"Pd 4d": 42, "Y 4d": 23, "Ca 3d": 6, "the rest": 29}, "states_at_the_fermi_level_per_eV_per_atom_of_its_element": {"Ca 3d": 0.22, "Y 4d": 0.81, "Pd 4d": 0.38}}, "structure": {"cell": {"a": 7.656}, "sites": [["Ca", "4a", 0, 0, 0], ["Y", "4c", 0.25, 0.25, 0.25], ["Pd", "16e", 0.625, 0.625, 0.625]], "relaxed_in": "r²SCAN", "starting_structure": "a calculated one from the Alexandria database"}, "ground_state": {"method": "r²SCAN", "program": "our DFT code", "energy_above_hull_meV_per_atom": 54, "magnetic_order": "none"}, "notes_on_the_results": {"notes": ["Within 1.5 eV of the Fermi level the density of states, per eV and atom and averaged over about 0.1 eV, is highest (1.38) at −1.40 eV. Within 1.5 eV of the Fermi level it is lowest (0.25) at +0.25 eV."]}, "run_times": {"this_property": ["Our DFT code, r²SCAN single point with density of states, 2 runs (6 atoms, 8×8×8 k-mesh, 15×15×15 k-mesh for the density of states): 32 to 33 s each on 4 vCPUs (AMD EPYC).", "Of these, the runs added for the analysis of the shells (methods run: r²SCAN) used 2.2 vCPU-minutes.", "Of these, the runs added for the analysis of the Fermi level (methods run: r²SCAN) used 2.1 vCPU-minutes.", "A calculation may also rest on runs that weren't added for it."]}}